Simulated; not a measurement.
{"formula": "Ba8As3PI4", "space_group": "R-3m", "property": "orbital make-up of the electronic states", "method": {"name": "r²SCAN+rVV10, with Löwdin's projections of the states", "program": "our DFT code", "known_error": "In our tests on 61 crystals, our DFT code and VASP agreed within 0.05 eV on a centre and 1 point on a share nine times in ten, but another choice of orbitals often changes a share by 10 to 60% of itself, and typically moves a centre by 0.1 eV, or by 0.3 for an early metal's d and 0.7 for a metal's p."}, "notes": ["Our DFT code projects the states on free atoms' orbitals, made orthogonal by Löwdin's method, and our own script averages over energy, so counts and shares are approximate.", "A shell's centre is the mean energy of the middle 80% of its filled states, over all its element's atoms, and its marks are the means around their 10% and 90% points. Its count includes its share of the bonds, so a formally empty shell has one too.", "Energies are from the valence-band top, and states are counted down to −17 eV. A shell may have gaps between its marks, so its centre is a mean and needn't be a level. Weight in a distant band can pull a mark far out, and the centre too.", "The shares of the highest filled and the lowest empty state are means over any states that are degenerate with them. Those within 0.3 eV can differ, since a flatter band nearby can outweigh that state.", "The rest of the states lies in shells that aren't named, such as most elements' outer s, or in no orbital, as between the atoms. Most metals' empty p shells aren't projected on, so their neighbours' counts and shares take in part of that weight.", "The empty d shell of Ba is projected on for the shares, and not for the counts.", "The d shell of Ba is wide enough to take in part of the neighbours' states, so its weight in the filled states can be too high.", "These states are calculated without spin–orbit coupling, which would split Ba 5p and I 5p.", "The remaining notes are on the crystal's structure and ground state.", "The gap in r²SCAN+rVV10 is typically 20 to 30% too narrow, by our tests."], "values": {"filled_shells": {"Ba 5p": {"electrons_per_atom": 6.0, "centre_eV": -12.85, "lower_mark_eV": -13.2, "upper_mark_eV": -12.6}, "As 4s": {"electrons_per_atom": 1.8, "centre_eV": -8.26, "lower_mark_eV": -9.5, "upper_mark_eV": -8.2}, "As 4p": {"electrons_per_atom": 5.0, "centre_eV": -0.31, "lower_mark_eV": -0.9, "upper_mark_eV": -0.1}, "P 3p": {"electrons_per_atom": 5.0, "centre_eV": -0.36, "lower_mark_eV": -0.8, "upper_mark_eV": -0.1}, "I 5p": {"electrons_per_atom": 5.7, "centre_eV": -3.52, "lower_mark_eV": -3.9, "upper_mark_eV": -3.1}}, "shares_within_0.3_eV_of_the_valence_band_top_percent": {"As 4p": 54, "Ba 5d": 25, "P 3p": 15, "I 5p": 1, "the rest": 4}, "shares_within_0.3_eV_of_the_conduction_band_bottom_percent": {"Ba 5d": 93, "As 4p": 1, "I 5p": 1, "the rest": 4}, "shares_of_the_highest_filled_state_percent": {"As 4p": 63, "Ba 5d": 23, "P 3p": 8, "I 5p": 3, "the rest": 3}, "shares_of_the_lowest_empty_state_percent": {"Ba 5d": 96, "the rest": 4}}, "structure": {"cell": {"a": 9.581, "c": 24.705}, "sites": [["Ba", "6c", 0, 0, 0.2351], ["Ba", "18h", 0.165, 0.835, 0.568], ["As", "9d", 0.5, 0, 0.5], ["P", "3b", 0, 0, 0.5], ["I", "3a", 0, 0, 0], ["I", "9e", 0.5, 0, 0]], "relaxed_in": "r²SCAN+rVV10", "starting_structure": "a calculated one from the Alexandria database"}, "ground_state": {"method": "r²SCAN+rVV10", "program": "our DFT code", "energy_above_hull_meV_per_atom": 1, "magnetic_order": "none"}, "notes_on_the_results": {"notes": ["The highest energy at which Ba 5p holds most of the states is −12.43 eV, and the next band begins 4.05 eV above that."]}, "run_times": {"this_property": ["Our DFT code, r²SCAN+rVV10 single point with density of states, 2 runs (16 atoms, 4×4×4 k-mesh, 7×7×7 k-mesh for the density of states): 45 s to 1.8 min each on 16 vCPUs (Intel Xeon).", "Of these, the runs added for the analysis of the shells (methods run: r²SCAN+rVV10) used 12 vCPU-minutes.", "Of these, the runs added for the analysis of the band edges (methods run: r²SCAN+rVV10) used 29 vCPU-minutes.", "A calculation may also rest on runs that weren't added for it."]}}